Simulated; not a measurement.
{"formula": "Gd4Zr3O12", "space_group": "P1", "property": "band gap and magnetic moments under pressure", "method": {"name": "r²SCAN, from cells of slightly less and more volume with the shape and atoms relaxed, at 0 K", "program": "dft", "known_error": "In our tests of r²SCAN on nine mostly stiff crystals without moments, the gap's dE/d ln V was on average 1.0 eV from the measured one and its dE/dP 7 meV per GPa, though a soft crystal's error per GPa can be many times that, and those tests say nothing of a magnet's slopes."}, "notes": ["The remaining notes are on the crystal's structure and ground state.", "The gap in r²SCAN is typically 20 to 30% too narrow, by our tests.", "r²SCAN can choose the wrong magnetic order, or give one to a crystal that really has none."], "caution": "Some of these results are doubtful; see the notes after them.", "structure": {"cell": {"a": 6.436, "b": 6.451, "c": 6.45, "alpha": 98.64, "beta": 99.85, "gamma": 99.16}, "sites": [["Gd", "1a", 0, 0, 0], ["Gd", "1a", 0.0926, 0.558, 0.254], ["Gd", "1a", 0.5329, 0.3015, 0.1723], ["Gd", "1a", 0.6974, 0.8347, 0.4734], ["Zr", "1a", 0.2514, 0.0898, 0.5564], ["Zr", "1a", 0.3866, 0.6921, 0.8578], ["Zr", "1a", 0.7775, 0.3944, 0.7242], ["O", "1a", 0.0728, 0.6033, 0.895], ["O", "1a", 0.2147, 0.2568, 0.302], ["O", "1a", 0.322, 0.7774, 0.5518], ["O", "1a", 0.3385, 0.0048, 0.9349], ["O", "1a", 0.4441, 0.3763, 0.7714], ["O", "1a", 0.4631, 0.6404, 0.1716], ["O", "1a", 0.5698, 0.1387, 0.4783], ["O", "1a", 0.7074, 0.7452, 0.8079], ["O", "1a", 0.8141, 0.5067, 0.4468], ["O", "1a", 0.8194, 0.2851, 0.0212], ["O", "1a", 0.9794, 0.1396, 0.6794], ["O", "1a", 0.988, 0.8807, 0.3076]], "relaxed_in": "r²SCAN", "starting_structure": "a guess, made by putting other elements into another crystal's structure, and relaxing or resizing it with learned potentials"}, "values": {"gap_slope_with_pressure_meV_per_GPa": null, "gap_slope_with_log_volume_eV": null, "least_direct_gap_slope_with_log_volume_eV": 0.57, "log_moment_slope_with_log_volume": 0.02, "hydrostatic_bulk_modulus_GPa": 168}, "ground_state": {"method": "r²SCAN", "program": "dft", "energy_above_hull_meV_per_atom": 10, "band_gap_eV": 4.45, "magnetic_order": "ferrimagnetic"}, "notes_on_the_results": {"notes": ["With 2% less and more volume (steps of 0.02 in ln V), and the shape and atoms relaxed, in the same magnetic order, the pressure changes by +3.59 and −3.12 GPa, which is a bulk modulus of 168 GPa. Each 1% of volume changes a by 0.22%, b by 0.33% and c by 0.45%, and the angles too.", "The r²SCAN gap changes by −16 meV when squeezed and by +28 meV when stretched. Those make no single slope. The squeezed side alone gives a dE/d ln V of 0.79 eV and the stretched side 1.38, and neither counts as a result.", "The least direct gap changes by −8 meV when squeezed and by +15 meV when stretched, so its dE/d ln V is 0.57 eV and its dE/dP is −3.4 meV per GPa. The two sides differ, so that slope is rough.", "The integral of the spin density's size, which is 1.48 μB per atom, changes by −0.04% when squeezed and by +0.04% when stretched, so d ln m/d ln V is 0.02.", "A slope of under 1 eV in the volume is within the method's error, so even its sign is unsure.", "The remaining notes are on the crystal's structure and ground state.", "The crystal lies 10 meV per atom above another structure of this formula, one built by analogy with a form of Y₄Zr₃O₁₂, in space group P-1.", "Its opposed Gd moments are equal, as in an antiferromagnet, and it counts as ferrimagnetic only because no symmetry relates their sites."]}, "run_times": {"this_property": ["r²SCAN relaxation in a fixed cell, 11 runs (19 atoms, 168 k-points, spin-polarised): from 2.3 min (4 steps) to 3.2 min (5 steps) on 16 vCPUs (AMD EPYC), summing to 30 min.", "r²SCAN single point with band energies, 3 runs (19 atoms, 168 k-points, bands at 80 k-points, spin-polarised): 58 to 72 s each on 16 vCPUs (AMD EPYC), summing to 3.3 min.", "Together these used 8.8 vCPU-hours."]}}